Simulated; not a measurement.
{"formula": "La6PdGa2", "space_group": "P-62m", "property": "relaxed structure and formation energy", "method": {"name": "r²SCAN", "program": "dft", "known_error": "On alloys and other crystals with few anions or none in our tests, it missed measured formation enthalpies by 0.05 eV per atom and volumes by 1.5% on average. Its competing phases and elements may have used any of our builds. Put on one zero, their energies agreed within 0.13 meV per atom in nine of ten, but about one magnetic run in fifty ended in another state."}, "notes": ["A learned potential took the relaxation's first steps, and DFT finished it. No distortion of lower symmetry was looked for, except any that an order of spins or orbitals brings, so the crystal may be unstable against one.", "The hull is built from a list of measured and predicted phases of these elements, in the same method. Most of those were relaxed by a learned potential and then loosely by DFT, which in a few left the potential's cell as it was.", "In our tests the cohesive energies of 22 transition metals missed by 0.4 eV per atom on average, and a compound carries its elements' errors in proportion.", "The states at the Fermi level are averaged over about 0.1 eV.", "A label such as La1 counts that element's sites, in the structure's order.", "The formation energy is relative to double hcp La, fcc Pd (ferromagnetic in r²SCAN, unlike the real metal; the moments lower that metal by about 10 meV per Pd atom) and α-Ga.", "Our list of phases has no other structure of this formula, so none was compared."], "structure": {"cell": {"a": 8.165, "c": 4.636}, "sites": [["La", "3f", 0.4294, 0, 0], ["La", "3g", 0.7496, 0, 0.5], ["Pd", "1a", 0, 0, 0], ["Ga", "2d", "1/3", "2/3", 0.5]], "relaxed_in": "r²SCAN", "before_relaxation": {"source": "a calculated one from the Alexandria database", "space_group": "P-62m", "cell": {"a": 8.215, "c": 4.58}, "sites": [["La", "3f", 0.4216, 0, 0], ["La", "3g", 0.7462, 0, 0.5], ["Pd", "1a", 0, 0, 0], ["Ga", "2d", "1/3", "2/3", 0.5]]}}, "values": {"formation_energy_eV_per_atom": -0.504, "energy_above_hull_meV_per_atom": 25, "cohesive_energy_eV_per_atom": 4.21, "band_gap_eV": 0.0, "states_at_fermi_level_per_eV_per_atom": 0.65, "unenhanced_sommerfeld_coefficient_mJ_per_K2_per_mol_of_atoms": 1.54, "density_g_per_cm3": 6.7, "volume_Å3_per_atom": 29.74, "magnetic_order": "none", "dimensions_of_bonding": 3, "is_polar": false, "nearest_neighbours_Å": {"La–Pd": 3.09, "La–Ga": 3.12}, "neighbours": {"La1": "4 Ga at 3.36 Å, 6 La (2 at 3.49 and 4 at 3.83 Å) and 1 Pd at 3.51 Å", "La2": "2 Pd at 3.09 Å, 2 Ga at 3.12 Å and 8 La (2 at 3.49, 2 at 3.54 and 4 at 3.83 Å)", "Pd": "9 La (6 at 3.09 and 3 at 3.51 Å) [tricapped trigonal prism]", "Ga": "9 La (3 at 3.12 and 6 at 3.36 Å) [tricapped trigonal prism]"}, "lowest_mixture_of_other_formulas": [{"formula": "La5Ga3", "space_group": "P4/ncc", "share_of_atoms": 0.518, "formation_energy_eV_per_atom": -0.557, "structure_is_from": "the Materials Project"}, {"formula": "La7Pd3", "space_group": "P6_3mc", "share_of_atoms": 0.37, "formation_energy_eV_per_atom": -0.534, "structure_is_from": "the Materials Project"}, {"formula": "La3Ga", "space_group": "P2_1/c", "share_of_atoms": 0.111, "formation_energy_eV_per_atom": -0.38, "structure_is_from": "our own calculations"}], "energy_above_that_mixture_meV_per_atom": 25}, "notes_on_the_results": {"notes": ["No lower state came from starting with parallel or opposed spins."]}, "run_times": {"relaxation_and_ground_state": ["The learned potential PET-MAD, first guess at the structure, which DFT may not use (9 atoms): 15 s on 4 vCPUs (AMD EPYC).", "r²SCAN single point, 15 runs (9 atoms): from 17 s (200 k-points, light settings) to 81 s (200 k-points, spin-polarised, light settings) on 4 vCPUs (AMD EPYC), summing to 11 min.", "r²SCAN single point, 2 runs (18 atoms, spin-polarised, light settings): 39 s (100 k-points) and 86 s (144 k-points) on 16 vCPUs (AMD EPYC).", "r²SCAN relaxation (9 atoms, 225 k-points, 6 steps): 16 s on 16 vCPUs (AMD EPYC).", "r²SCAN single point with band energies (9 atoms, 225 k-points, bands at 88 k-points): 17 s on 16 vCPUs (AMD EPYC).", "Together these used 88 vCPU-minutes."]}}